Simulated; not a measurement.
{"title": "Selective deposition: binding and first reactions of MoOCl₄ [tetrachlorooxomolybdenum] on bare Cu(111)", "notation": "A star marks what is bound to the surface.", "series": [{"series": "Selective deposition: MoOCl₄ [tetrachlorooxomolybdenum] on each surface", "what_changes": "the surface"}, {"series": "Selective deposition: each precursor on bare Cu(111)", "what_changes": "the precursor"}], "method": {"slab": "The slab was cut from the bulk crystal, with 4 atomic layers. The lowest 2 are held at the bulk's places. For this record DFT relaxed all but the 32 held atoms of the slab's 64 (Cu₆₄), in a periodic cell of 10.07 by 10.07 Å at 120° (0.88 nm²) that is 25 Å high.", "dft": "Plane-wave PAW DFT, with a cutoff of 540 eV (around which the plane waves fade out), a 4×4 mesh of k-points shifted from Γ by 0.5 and 0.5 of a step, Gaussian smearing of 0.2 eV and a dipole correction. Each gas is one molecule in a box, at the same cutoff. Structures were converged on r²SCAN+rVV10's own forces, to 0.03 eV/Å unless a doubt says otherwise, by our optimiser, in which a learned potential only chooses the next point. Each energy is then a single point with a search for lower electronic states, magnetic ones included. The values in optB88-vdW, rev-vdW-DF2 and RPBE are such single points on r²SCAN+rVV10's structures, and not those methods' own minima or saddles. RPBE has no dispersion term, so can put a state that dispersion binds, as it does a large adsorbed molecule, far too high.", "search_for_poses": "Poses of the whole molecule were proposed by the learned potential PET-MAD-S 1.6.0 and another learned potential, from 208 starts and by brief heating. DFT relaxed 6 of the lowest. The bound state is the lowest that stayed whole, of those and of the reactions' own starts, and a lower one may exist.", "search_for_reactions": "The sorts of reaction were chosen by rule, from the molecule's groups and the face's sites. Each was searched with the potential PET-MAD (PET-MAD-S 1.6, learned from r²SCAN without spin), with D3(BJ) added, from many docked starts at a few sites of each kind and from the lowest poses, by climbing from half-made bonds and by driving them. DFT followed the likeliest paths of the likeliest sorts, going by their tops and by how firmly their products are held. A product is its own path's, and a lower one may lie at another site. A saddle has a negative curvature in DFT, and was followed down on both sides. No barrier was searched for between the gas, the bound state and a path's own start. A lower path, or another reaction altogether, may exist.", "warnings": "The optimiser's points go through the program's interface for dynamics, which can warn of a trajectory's energy whenever the search jumps to an unrelated structure. A real change of electronic state at a given structure shows against its single point, and is then listed as a doubt.", "states": "All of these are r²SCAN+rVV10's, unless a key names another method. An atom's number is its place in the cell, and a bonded neighbour is any atom within about 1.3 times the sum of the covalent radii, which at a saddle can be a mere contact. Energies count from the surface before the step, with any arriving gas far away. An imaginary wavenumber is from DFT's curvature along a direction that the optimiser's model gave, so its size is a lower limit. Atoms' moments are Hirshfeld's. Where a molecule has no bound empty level, its LUMO is a state of its box. A d band's centre is taken from 10 eV below the Fermi level to 5 eV above. The dipole is the whole cell's, and is positive where its positive end is on top. Lists of vibrations hold the other atoms still, and so can give a smaller imaginary one. Positions are those of the molecule and the atoms that hold it, with the vacuum along +z."}, "known_errors": ["This method's transition states missed our check against measurements: r²SCAN+rVV10 put 18 of 19, mostly of small molecules on silicon and metals, lower against the gas than experiments do, and was off by 0.38 eV on average (76% of their mean size, or 3.7 decades in a rate at 250 °C), and rev-vdW-DF2 by 0.30 eV (59%). A second check judged r²SCAN+rVV10's mean errors by pass marks that we fixed beforehand. Its measurements are mostly of small molecules, and its desorptions mostly of weakly bound ones, near 200 K. The 55 free-energy barriers to desorption from metals were 22% off, mostly too high, which passes, but is no better than guessing one value for all (rev-vdW-DF2 was 30% off, mostly too low, and misses). Without Au and Ag r²SCAN+rVV10's error is 32%, which would miss. The 31 on bare oxides and graphite were 18% off, which passes (rev-vdW-DF2 was 29% off, and misses). The 20 prefactors of desorption were 1.5 decades off, mostly too high, which only just passes, but is no better than guessing one value for all. The 16 free-energy barriers to a first reaction on metals were 26% off, mostly too low, which misses (rev-vdW-DF2 was 26% off, mostly too low, and misses). The 14 free-energy barriers to a layer's decomposition on metals were 51% off, mostly too high, which misses, and is no better than guessing one value for all (rev-vdW-DF2 was 50% off, and misses). The worst was four times too high, in a perfect layer that left its fragments no free site, and 3 more layers gave no value. The 10 chances that a precursor reacts at a collision were 4.2 decades off, too high in 8, which misses, and is no better than guessing one value for all (rev-vdW-DF2 was 4.0 decades off, too high in 8, and misses). About half of those references are our estimates from the dose that saturates a face, whereas the calculation is for its best site. The 12 chances that H₂ or CH₄ reacts at a collision with a metal were 1.6 decades off, too high in 12, which passes (rev-vdW-DF2 was 1.0 decades off, too high in 10, and passes). The 43 full layers' densities were 27% off, which misses. On metals the outcome was right for 42 of 43 molecules that react on heating, and 18 of 27 that leave whole, which misses. Another 5 of its slowest cases hadn't ended. No rate was checked for a precursor of Mo, Ru or Hf, on a native oxide, or for any precursor on a layer.", "In r²SCAN+rVV10, 39 bound states moved by 0.02 eV on average (1% of the binding), and by 0.2 eV at most. The tops of 34 fastest reactions moved by 0.11 eV (11% of the barrier): four were lower by 0.1 to 0.5 eV, and three were higher, the worst by 0.8 and 1.2 eV. Once a slower reaction's top fell by 0.5 eV, which made it the fastest. Both searches share their potentials and their rules for sites, so they can miss the same path.", "Outside the rates, energies are electronic ones, extrapolated to no smearing, with no zero-point, thermal or entropy terms and no spin–orbit coupling. They hold for this slab and coverage, and the slab's size wasn't varied for this case.", "The face is one ideal slab, without steps, defects or impurities other than any that its description names, and it carries one such molecule in each cell.", "These are calculated steps on ideal slabs, and no forecast of whether or where a film grows, even where the methods agree. A rule that we built on such steps called 22 of 50 published cases of selective deposition rightly (44%), where always saying “no selectivity” gets 25."], "binding": {"value": {"quantity": "adsorption energy, which is negative where it binds. With its sign turned it's the barrier to desorption, if none lies in the way of adsorption", "eV": {"r²SCAN+rVV10": -3.01, "optB88-vdW": -2.25, "rev-vdW-DF2": -2.18, "RPBE": -0.35}, "agreement": "The slab's 3 methods with dispersion agree on the sign, and span 0.83 eV, or 28% of r²SCAN+rVV10's value. RPBE, without dispersion, has the same sign as r²SCAN+rVV10."}, "relaxed_poses_above_the_lowest_in_r²SCAN+rVV10_eV": "0.00, 0.01, 0.01, 0.01, 0.01, 0.02. These are the relaxations' own energies, before any search for a lower magnetic state.", "held_by": "6 bonds between its Cl and the face's Cu and 1 bond between its Mo and the face's Cu", "shortest_distances_Å": {"its Cl to the face's Cu": 2.34, "its Mo to the face's Cu": 3.08}, "its_most_stretched_bond": "Mo–Cl, by 7%", "states": {"the surface alone": {"bonded_neighbours_Å": {"Cu50": "9 Cu at 2.50 to 2.52", "Cu61": "9 Cu at 2.50 to 2.52"}, "bader_charges_e": {"Cu50": -0.03, "Cu61": -0.03}, "work_function_eV": 4.93, "d_band_centres_from_the_fermi_level_eV": {"Cu50": -2.64, "Cu61": -2.64}, "dipole_e_Å": 0.0}, "the free molecule": {"bonded_neighbours_Å": {"Mo65": "O66 1.65, Cl70 2.29, Cl67 2.29, Cl69 2.29, Cl68 2.29", "Cl67": "Mo65 2.29", "Cl68": "Mo65 2.29"}, "bader_charges_e": {"Mo65": 2.39, "Cl67": -0.44, "Cl68": -0.44}, "homo_lumo_gap_eV": {"r²SCAN+rVV10": 1.66}}, "the bound molecule": {"bonded_neighbours_Å": {"Cu50": "Cl67 2.34, 9 Cu at 2.51 to 2.56", "Cu61": "Cl68 2.35, 9 Cu at 2.52 to 2.56", "Mo65": "O66 1.65, Cl68 2.41, Cl67 2.41, Cl70 2.44, Cl69 2.44, Cu49 3.08", "Cl67": "Cu50 2.34, Mo65 2.41", "Cl68": "Cu61 2.35, Mo65 2.41"}, "bader_charges_e": {"Cu50": 0.11, "Cu61": 0.11, "Mo65": 1.93, "Cl67": -0.56, "Cl68": -0.56, "sum over the atoms from the gas": -1.02}, "work_function_eV": 5.22, "dipole_e_Å": -0.13}}, "vibrations": {"method": "r²SCAN+rVV10, harmonic, with imaginary wavenumbers written as negative", "moving_atoms": "Cl4MoO", "zero_point_energy_less_the_reactants_eV": -0.0, "wavenumbers_per_cm": [1049, 302, 301, 265, 245, 205, 204, 182, 174, 159, 156, 148, 117, 110, 76, 50, 33, 19]}, "positions_Å": "Cu49 -0.01 5.82 12.04; Cu50 -1.28 8.02 12.20; Cu52 1.28 3.62 12.17; Cu53 2.54 5.81 12.17; Cu54 1.28 8.02 12.17; Cu61 -2.55 5.82 12.20; Cu64 -1.26 3.61 12.17; Mo65 -0.70 6.19 15.01; O66 -0.57 6.12 16.65; Cl67 -1.34 8.46 14.50; Cl68 -2.99 5.60 14.50; Cl69 1.54 6.84 14.28; Cl70 -0.13 3.93 14.29"}, "reactions": [{"sort": "scission of its Mo–Cl bond", "equation": "MoOCl₄ → MoOCl₃* + Cl*", "reacting_bonds": {"where_the_path's_search_began": "with the molecule's Mo brought to a Cu atom bonded to nine Cu, and its Cl to a Cu atom bonded to nine Cu", "bonds_to_break": ["Mo65–Cl70"], "pairs_that_the_search_drew_together": ["Mo65–Cu54", "Cl70–Cu50"]}, "outcome": "One saddle was found on the path.", "values": [{"quantity": "barrier, from the bound molecule to the highest saddle", "eV": {"r²SCAN+rVV10": 0.27, "optB88-vdW": 0.35, "rev-vdW-DF2": 0.34, "RPBE": 0.35}, "agreement": "The slab's 3 methods with dispersion span 0.08 eV, or 30% of r²SCAN+rVV10's value."}, {"quantity": "energy of the highest saddle, from the reactants apart", "eV": {"r²SCAN+rVV10": -2.75, "optB88-vdW": -1.9, "rev-vdW-DF2": -1.84, "RPBE": 0.0}, "agreement": "The slab's 3 methods with dispersion agree on the sign, and span 0.91 eV, or 33% of r²SCAN+rVV10's value."}, {"quantity": "reaction energy with all the products on the surface, from the reactants apart", "eV": {"r²SCAN+rVV10": -3.2, "optB88-vdW": -2.28, "rev-vdW-DF2": -2.22, "RPBE": -0.39}, "agreement": "The slab's 3 methods with dispersion agree on the sign, and span 0.98 eV, or 31% of r²SCAN+rVV10's value. RPBE, without dispersion, has the same sign as r²SCAN+rVV10."}], "states": [{"state": "the path's start", "is": "a minimum", "energy_eV": -3.0, "lengths_Å": {"Mo65–Cl70": 2.44, "Mo65–Cu54": 3.07, "Cl70–Cu50": 2.44}, "bonded_neighbours_Å": {"Cu50": "Cl70 2.44, 9 Cu at 2.49 to 2.56", "Cu54": "9 Cu at 2.41 to 2.55, Mo65 3.07", "Mo65": "O66 1.65, Cl69 2.41, Cl67 2.41, Cl68 2.44, Cl70 2.44, Cu54 3.07", "Cl70": "Cu50 2.44, Cu55 2.57, Mo65 2.44"}, "bader_charges_e": {"Cu50": 0.12, "Cu54": -0.02, "Mo65": 1.94, "Cl70": -0.56, "sum over the atoms from the gas": -1.01}, "work_function_eV": 5.22, "dipole_e_Å": -0.13, "other_bonds_since_the_reactants": "Cu49–Cl69, Cu53–Cl67, Cu55–Cl70, Cu58–Cl68 and Cu59–Cl68 formed"}, {"state": "the saddle", "is": "a saddle", "energy_eV": -2.75, "lengths_Å": {"Mo65–Cl70": 2.92, "Mo65–Cu54": 2.69, "Cl70–Cu50": 2.37}, "imaginary_wavenumber_per_cm": 119, "bonded_neighbours_Å": {"Cu50": "Cl70 2.37, 9 Cu at 2.48 to 2.57", "Cu54": "9 Cu at 2.43 to 2.57, Mo65 2.69", "Mo65": "O66 1.66, Cl67 2.35, Cl69 2.39, Cl68 2.52, Cl70 2.92, Cu54 2.69, Cu49 3.12", "Cl70": "Cu50 2.37, Cu55 2.40, Cu51 2.62, Mo65 2.92"}, "bader_charges_e": {"Cu50": 0.15, "Cu54": -0.14, "Mo65": 1.86, "Cl70": -0.56, "sum over the atoms from the gas": -1.05}, "moments_muB": {"cell": 0.47, "Cu50": 0.0, "Cu54": -0.01, "Mo65": 0.43, "Cl70": -0.01}, "work_function_eV": 5.32, "dipole_e_Å": -0.18, "other_bonds_since_the_reactants": "Cu49–Mo65, Cu49–Cl69, Cu51–Cl70, Cu53–Cl67, Cu55–Cl70, Cu58–Cl68 and Cu59–Cl68 formed"}, {"state": "the path's end", "is": "a minimum", "energy_eV": -3.2, "lengths_Å": {"Mo65–Cl70": 4.02, "Mo65–Cu54": 2.53, "Cl70–Cu50": 2.41}, "bonded_neighbours_Å": {"Cu50": "Cl70 2.41, 9 Cu at 2.49 to 2.58", "Cu54": "9 Cu at 2.47 to 2.58, Mo65 2.53", "Mo65": "O66 1.66, Cl69 2.44, Cl68 2.44, Cl67 2.51, Cu54 2.53, Cu53 2.89, Cu58 3.00", "Cl70": "Cu51 2.28, Cu55 2.38, Cu50 2.41"}, "bader_charges_e": {"Cu50": 0.17, "Cu54": -0.14, "Mo65": 1.74, "Cl70": -0.52, "sum over the atoms from the gas": -1.21}, "moments_muB": {"cell": 0.94, "Cu50": 0.0, "Cu54": 0.04, "Mo65": 0.84, "Cl70": 0.0}, "work_function_eV": 5.33, "dipole_e_Å": -0.18, "other_bonds_since_the_reactants": "Cu49–Cl69, Cu51–Cl70, Cu53–Mo65, Cu53–Cl67, Cu55–Cl70, Cu58–Mo65 and Cu58–Cl68 formed"}], "vibrations_at_its_top": {"method": "r²SCAN+rVV10, harmonic, with imaginary wavenumbers written as negative", "moving_atoms": "Cl4MoO", "zero_point_energy_less_the_reactants_eV": -0.02, "wavenumbers_per_cm": [993, 316, 288, 237, 230, 206, 179, 167, 155, 133, 131, 123, 104, 88, 60, 39, 27, -114]}, "positions_Å": {"the saddle": "Cu49 -0.02 5.81 12.21; Cu50 -1.28 7.99 12.14; Cu51 -2.54 10.19 12.15; Cu53 2.52 5.80 12.23; Cu54 1.24 7.99 12.06; Cu55 0.01 10.21 12.18; Cu58 3.80 8.00 12.17; Cu59 2.52 10.20 12.19; Mo65 1.08 7.37 14.67; O66 0.81 8.12 16.13; Cl67 2.69 5.65 14.65; Cl68 3.02 8.93 14.23; Cl69 -0.62 5.69 14.51; Cl70 -1.06 9.28 14.11", "the path's end": "Cu49 -0.02 5.82 12.23; Cu50 -1.28 8.00 12.19; Cu51 -2.60 10.21 12.15; Cu53 2.53 5.77 12.12; Cu54 1.30 8.01 12.11; Cu55 0.03 10.19 12.21; Cu58 3.78 8.02 12.22; Mo65 1.91 7.35 14.47; O66 1.36 8.60 15.41; Cl67 2.95 5.07 14.40; Cl68 4.23 8.09 14.50; Cl69 -0.16 6.07 14.54; Cl70 -1.41 9.58 14.00"}}], "other_sorts_that_were_searched": [{"sort": "scission of its Mo–O bond", "equation": "MoOCl₄ → MoCl₄* + O*", "outcome": "The potential ranked it behind those above, so DFT didn't follow it."}], "rates": {"about": "Rates are by transition-state theory, from each named method's energies on r²SCAN+rVV10's structures, with a value for each temperature. The spread is the range of the methods' logarithms. rev-vdW-DF2 and optB88-vdW are close kin, so their agreement shows little. Gases are ideal, with their translation, rigid rotation, symmetry number and spin. Calculated vibrations are r²SCAN+rVV10's harmonic ones, of the whole molecule and of the surface's light atoms that it engages. A small imaginary one counts as real, and any under 50 cm⁻¹ is raised to that. Every site is taken to cover 0.2 nm², to match the calculated one, to ignore its neighbours and to trap each molecule that strikes it while it's empty. Desorption follows from that by detailed balance. “At once” marks a constant over kT/h, about 10¹³ s⁻¹, where this theory fails and no spread is given. A reaction's rate is how fast an unreacted site is converted for good, if that were its only reaction. A product can fall back until its by-product leaves, or until a further step uses it up, which is assumed to take a second. Only the time that a site spends unreacted is counted, so a rate can exceed that step's. The rate includes the wait for a molecule, so it can't exceed the collisions, and methods that all reach that limit may still differ on the barrier. Tunnelling, other conformers and a weakly bound molecule's free gliding are left out, so the spread isn't the whole error. These are single steps on an ideal face, and not rates of growth.", "celsius": [150, 250, 350, 450], "gas_pressure_Pa": 10, "log10_collisions_with_a_site_per_second": [4.2, 4.2, 4.1, 4.1], "the_whole_molecule": {"vibrations": "calculated", "entropy_of_adsorption_J_per_mol_K_at_250_C_and_1_bar": -173, "desorption": {"log10_prefactor_per_second_at_250_C": 17.0, "arrhenius_activation_energy_eV_at_250_C": {"r²SCAN+rVV10": 2.91, "rev-vdW-DF2": 2.08, "optB88-vdW": 2.15}, "log10_rate_constant_per_second": {"r²SCAN+rVV10": [-17.7, -11.0, -6.6, -3.3], "rev-vdW-DF2": [-7.8, -3.0, 0.2, 2.5], "optB88-vdW": [-8.6, -3.7, -0.4, 2.0], "spread": [9.9, 8.0, 6.8, 5.8]}}, "log10_share_of_sites_taken_if_it_did_not_react": {"r²SCAN+rVV10": [0.0, 0.0, 0.0, 0.0], "rev-vdW-DF2": [0.0, 0.0, 0.0, 0.0], "optB88-vdW": [0.0, 0.0, 0.0, 0.0], "spread": [0.0, 0.0, 0.0, 0.0]}}, "reactions": [{"equation": "MoOCl₄ → MoOCl₃* + Cl*", "note": "By r²SCAN+rVV10 at 150 °C its product mostly falls back, so its rate rests on the assumed further step, and would be higher if that is quicker, as when its parts move apart on the metal or one of them desorbs.", "vibrations": "calculated", "over_its_transition_state_from_the_bound_molecule": {"log10_prefactor_per_second_at_250_C": 12.9, "arrhenius_activation_energy_eV_at_250_C": {"r²SCAN+rVV10": 0.26, "rev-vdW-DF2": 0.34, "optB88-vdW": 0.35}, "log10_rate_constant_per_second": {"r²SCAN+rVV10": [9.7, 10.3, 10.7, 11.0], "rev-vdW-DF2": [8.9, 9.6, 10.1, 10.5], "optB88-vdW": [8.7, 9.5, 10.1, 10.4], "spread": [1.0, 0.8, 0.6, 0.6]}}, "log10_reverse_rate_constant_per_second": {"r²SCAN+rVV10": [7.0, 8.1, 8.8, 9.3], "rev-vdW-DF2": [7.9, 8.8, 9.4, 9.8], "optB88-vdW": [7.9, 8.8, 9.4, 9.8], "spread": [0.9, 0.7, 0.6, 0.5]}, "log10_rate_of_first_reaching_its_product_per_site_per_second": {"r²SCAN+rVV10": [4.2, 4.2, 4.1, 4.1], "rev-vdW-DF2": [4.2, 4.2, 4.1, 4.1], "optB88-vdW": [4.2, 4.2, 4.1, 4.1], "spread": [0.0, 0.0, 0.0, 0.0]}, "log10_rate_per_site_per_second": {"r²SCAN+rVV10": [2.7, 2.3, 2.0, 1.8], "rev-vdW-DF2": [0.9, 0.9, 0.8, 0.7], "optB88-vdW": [0.8, 0.7, 0.7, 0.6], "spread": [1.9, 1.6, 1.3, 1.2]}}]}, "run_times": ["placing of the adsorbate's starts, by geometry alone: 2 s on 4 vCPUs (AMD EPYC).", "relaxations with a learned potential, and not DFT, 2 runs (70 atoms): 1 to 20 s each on one shared H100.", "anneals by molecular dynamics, and relaxations with a learned potential, and not DFT, 2 runs (70 atoms): 12 to 66 s each on one shared H100.", "search for poses with the learned potential PET-MAD-S 1.6.0 and D3 (70 atoms): 1,126 s on 16 vCPUs (AMD EPYC).", "r²SCAN+rVV10 relaxation, with the learned potential PET-MAD choosing the steps, 7 runs (64 to 70 atoms): 77 to 624 s each on 16 vCPUs (AMD EPYC, Intel Xeon).", "r²SCAN+rVV10 single point, with a search for lower electronic states, 5 runs (64 to 70 atoms): 531 to 2,948 s each on 16 vCPUs (AMD EPYC).", "r²SCAN+rVV10 relaxation of a molecule in the DFT code, with the learned potential PET-MAD choosing the steps (6 atoms): 19 s on 8 vCPUs (AMD EPYC).", "r²SCAN+rVV10 single point of a molecule in the DFT code, with a search for lower electronic states (6 atoms): 23 s on 8 vCPUs (AMD EPYC).", "search for the step's paths with the learned potential PET-MAD and D3(BJ), 2 runs (70 atoms): 2,949 to 6,007 s each on 16 vCPUs (AMD EPYC).", "r²SCAN+rVV10 search for saddles and their ends in the DFT code, with the learned potential PET-MAD choosing the steps (70 atoms): 7,403 s on 16 vCPUs (AMD EPYC).", "r²SCAN+rVV10 search for saddles and their ends in the DFT code, with the learned potential PET-MAD choosing the steps (70 atoms): 8,200 s on 32 vCPUs (AMD EPYC).", "r²SCAN+rVV10 single point, with a search for lower electronic states, 4 runs (70 atoms): 435 to 1,975 s each on 32 vCPUs (AMD EPYC, Intel Xeon).", "r²SCAN+rVV10 relaxation, with the learned potential PET-MAD choosing the steps (70 atoms): 665 s on 32 vCPUs (AMD EPYC).", "rev-vdW-DF2 single point of a molecule in the DFT code, with a search for lower electronic states (6 atoms): 56 s on 8 vCPUs (Intel Xeon).", "optB88-vdW single point of a molecule in the DFT code, with a search for lower electronic states (6 atoms): 19 s on 8 vCPUs (AMD EPYC).", "RPBE single point of a molecule in the DFT code, with a search for lower electronic states (6 atoms): 34 s on 8 vCPUs (Intel Xeon).", "rev-vdW-DF2 single point, with a search for lower electronic states, 2 runs (64 to 70 atoms): 202 to 517 s each on 16 vCPUs (AMD EPYC).", "optB88-vdW single point, with a search for lower electronic states (64 atoms): 211 s on 16 vCPUs (AMD EPYC).", "RPBE single point, with a search for lower electronic states, 2 runs (64 to 70 atoms): 207 to 543 s each on 16 vCPUs (AMD EPYC).", "rev-vdW-DF2 single points on 3 structures in the DFT code, with a search for lower electronic states (70 atoms): 1,113 s on 32 vCPUs (AMD EPYC).", "optB88-vdW single points on 3 structures in the DFT code, with a search for lower electronic states (70 atoms): 1,398 s on 32 vCPUs (Intel Xeon).", "RPBE single points on 3 structures in the DFT code, with a search for lower electronic states (70 atoms): 2,848 s on 32 vCPUs (Intel Xeon).", "r²SCAN+rVV10 force constants by finite differences in the DFT code (70 atoms): 3,126 s on 16 vCPUs (AMD EPYC).", "r²SCAN+rVV10 force constants by finite differences in the DFT code (6 atoms): 155 s on 8 vCPUs (AMD EPYC).", "a run of the DFT code that needed more memory (70 atoms): 648 s on 16 vCPUs (AMD EPYC).", "optB88-vdW single point, with a search for lower electronic states (70 atoms): 338 s on 32 vCPUs (AMD EPYC).", "r²SCAN+rVV10 force constants by finite differences in the DFT code, 2 runs (70 atoms): 2,602 to 3,614 s each on 32 vCPUs (AMD EPYC)."]}